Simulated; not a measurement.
{"formula": "Ag5Al7", "space_group": "Pmm2", "property": "Bader charges", "method": {"name": "r²SCAN, with Bader's analysis of the density", "program": "our DFT code", "known_error": "In our tests on over 100 crystals, our DFT code's and VASP's mean charges of an element differed by 0.01 e in the median, and by about 0.3 e at most, in perchlorates, where our DFT code's match a calculation with all the electrons."}, "notes": ["Sites are numbered by element in the order of the structure's list, and are given only where an element's atoms differ by 0.05 e or more.", "A Bader charge is not an oxidation state: in a salt it's usually smaller, and in an alloy it also counts how the atoms share the space.", "Our own script averages the atoms' charges, and gives any maximum of the density on a bond between two like atoms of a non-metal or metalloid to those atoms.", "Electrons between the atoms, as in an electride, count as an atom's unless the density has a maximum there."], "structure": {"cell": {"a": 2.872, "b": 8.52, "c": 8.035}, "sites": [["Ag", "1a", 0, 0, 0], ["Ag", "2g", 0, 0.3343, 0.467], ["Ag", "2h", 0.5, 0.1686, 0.7308], ["Al", "1a", 0, 0, 0.488], ["Al", "1d", 0.5, 0.5, 0.2164], ["Al", "1d", 0.5, 0.5, 0.7195], ["Al", "2g", 0, 0.333, 0.9707], ["Al", "2h", 0.5, 0.1668, 0.2342]], "relaxed_in": "r²SCAN", "starting_structure": "a calculated one from the Alexandria database"}, "values": {"mean_charges_e": {"Ag": -0.64, "Al": 0.46}, "charges_of_unlike_sites_e": {"Ag1": -0.72, "Ag2": -0.72, "Ag3": -0.53, "Al1": 0.51, "Al2": 0.3, "Al3": 0.49, "Al4": 0.36, "Al5": 0.59}, "mean_basin_volumes_Å3": {"Ag": 19.5, "Al": 14.2}}, "ground_state": {"method": "r²SCAN", "program": "our DFT code", "energy_above_hull_meV_per_atom": 33, "magnetic_order": "none"}, "run_times": {"this_property": ["Our DFT code, r²SCAN single point with Bader charges (12 atoms, 480 k-points): 14 s on 16 vCPUs (AMD EPYC)."]}}